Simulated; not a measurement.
{"formula": "CsInIBr", "space_group": "Pm", "property": "effective masses", "method": {"name": "r²SCAN+rVV10 without spin–orbit coupling or phonons, as the bare bands' conductivity masses, averaged over each edge's carriers at 300 K", "program": "The DFT code and BoltzTraP2 26.3.1", "known_error": "In our tests against HSE06 with spin–orbit coupling, r²SCAN's mean masses were 8% off for the electrons of 12 semiconductors and 13% off for the holes of nine, which were mostly too light."}, "notes": ["A carrier's mass is the harmonic mean over directions.", "The distance to the next band is the least at one k-point, among the states within 0.1 eV of the edge.", "Spin–orbit coupling on its heavy atoms can change the masses markedly.", "Coordinates of k are in the reciprocal axes of the conventional cell.", "The remaining notes are on the crystal's structure and ground state.", "The gap of a halide in r²SCAN+rVV10 is typically 25 to 35% too narrow, by our tests."], "caution": "The crystal's structure or ground state is in some doubt; see the notes after the results.", "values": {"electron_mass_mₑ": 0.64, "electron_masses_by_direction_mₑ": {"at 8° from a": 0.41, "along b": 0.75, "at 8° from the normal to the ab plane": 1.0}, "electron_density_of_states_mass_mₑ": 1.0, "effective_density_of_conduction_states_at_300_K_per_cm3": 2.6e+19, "conduction_bottom_at": "near k = (0.5, 0, −0.37)", "distance_to_the_next_conduction_band_eV": 1.45, "hole_mass_mₑ": 0.57, "hole_masses_by_direction_mₑ": {"at 3° from the normal to the ab plane": 0.31, "along b": 0.81, "at 3° from a": 1.1}, "hole_density_of_states_mass_mₑ": 0.63, "effective_density_of_valence_states_at_300_K_per_cm3": 1.2e+19, "valence_top_at": "zone-boundary point k = (0, 0.5, 0.5)", "distance_to_the_next_valence_band_eV": 1.49}, "structure": {"cell": {"a": 4.851, "b": 5.411, "c": 6.806, "beta": 105.59}, "sites": [["Cs", "1a", 0, 0, 0], ["In", "1b", 0.6565, 0.5, 0.5796], ["I", "1b", 0.5382, 0.5, 0.1176], ["Br", "1a", 0.3178, 0, 0.5607]], "relaxed_in": "r²SCAN+rVV10", "starting_structure": "a calculated one from the Alexandria database"}, "ground_state": {"method": "r²SCAN+rVV10", "program": "dft", "energy_above_hull_meV_per_atom": 83, "magnetic_order": "none"}, "notes_on_the_results": {"notes": ["The remaining notes are on the crystal's structure and ground state.", "The crystal's relaxation moved far from the starting structure."]}, "run_times": {"this_property": ["r²SCAN+rVV10 single point with band energies, 2 runs (4 atoms, 60 k-points): 6 s (bands at 1 k-point) and 11 s (bands at 90 k-points) on 4 vCPUs (AMD EPYC).", "r²SCAN+rVV10 single point with band energies, 4 runs (4 atoms, 60 k-points): from 10 s (bands at 280 k-points) to 13 s (bands at 320 k-points) on 16 vCPUs (Intel Xeon), summing to 46 s.", "BoltzTraP2, band interpolation and Boltzmann transport (4 atoms, 2 bands, 583 irreducible k-points): 5 s on 4 vCPUs (AMD EPYC).", "Together these used 14 vCPU-minutes."]}}